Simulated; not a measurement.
{"formula": "Ca2MgAsN", "space_group": "P4/mmm", "property": "relaxed structure and formation energy", "method": {"name": "r²SCAN", "program": "dft", "known_error": "On compounds other than oxides and halides in our tests, it missed measured formation enthalpies by 0.06 eV per atom and volumes by 1.6% on average. Its competing phases and elements may have used any of our builds. Put on one zero, their energies agreed within 0.13 meV per atom in nine of ten, but about one magnetic run in fifty ended in another state."}, "notes": ["The hull is built from a list of measured and predicted phases of these elements, in the same method. Most of those were relaxed by a learned potential and then loosely by DFT, which in a few left the potential's cell as it was.", "The formation energy is relative to fcc Ca, hcp Mg, black As (not its usual form) and N₂ molecules.", "Our list of phases has no other structure of this formula, so none was compared."], "caution": "Some of these results are doubtful; see the notes after them.", "structure": {"cell": {"a": 4.79, "c": 4.173}, "sites": [["Ca", "2e", 0, 0.5, 0.5], ["Mg", "1a", 0, 0, 0], ["As", "1c", 0.5, 0.5, 0], ["N", "1b", 0, 0, 0.5]], "relaxed_in": "r²SCAN", "before_relaxation": {"source": "a calculated one from the Alexandria database", "space_group": "P4/mmm", "cell": {"a": 4.823, "c": 4.206}, "sites": [["Ca", "2e", 0, 0.5, 0.5], ["Mg", "1a", 0, 0, 0], ["As", "1c", 0.5, 0.5, 0], ["N", "1b", 0, 0, 0.5]]}}, "values": {"formation_energy_eV_per_atom": -1.158, "energy_above_hull_meV_per_atom": 40, "cohesive_energy_eV_per_atom": 3.87, "band_gap_eV": 0.0, "states_at_fermi_level_per_eV_per_atom": 0.005, "unenhanced_sommerfeld_coefficient_mJ_per_K2_per_mol_of_atoms": 0.012, "density_g_per_cm3": 3.35, "volume_Å3_per_atom": 19.15, "magnetic_order": "none", "dimensions_of_bonding": 3, "is_polar": false, "nearest_neighbours_Å": {"Mg–N": 2.09, "Ca–N": 2.4, "Ca–As": 3.18}, "neighbours": {"Ca": "2 N at 2.40 Å (180° apart), 4 Mg at 3.18 Å and 4 As at 3.18 Å [CaN₂As₄ octahedron, angles 82 to 98°]", "Mg": "2 N at 2.09 Å (180° apart), 8 Ca at 3.18 Å and 4 As at 3.39 Å [MgN₂As₄ octahedron, uneven bonds]", "As": "8 Ca at 3.18 Å and 4 Mg at 3.39 Å", "N": "2 Mg at 2.09 Å (180° apart) and 4 Ca at 2.40 Å"}, "shortest_distances_of_other_pairs_Å": {"Ca–Ca": 3.39}, "lowest_mixture_of_other_formulas": [{"formula": "Ca3As2", "space_group": "Pnma", "share_of_atoms": 0.333, "formation_energy_eV_per_atom": -1.376, "structure_is_from": "our own calculations"}, {"formula": "Mg3N2", "space_group": "Ia-3", "share_of_atoms": 0.333, "formation_energy_eV_per_atom": -0.922, "structure_is_from": "the Materials Project"}, {"formula": "Ca3AsN", "space_group": "Pnma", "share_of_atoms": 0.333, "formation_energy_eV_per_atom": -1.296, "structure_is_from": "the Materials Project"}], "energy_above_that_mixture_meV_per_atom": 40}, "notes_on_the_results": {"notes": ["A learned potential took the relaxation's first steps, and DFT finished it. Its relaxation looked for no distortion of lower symmetry, except any that an order of spins or orbitals brings. A separate calculation of its harmonic phonons, in the same method, gave an imaginary mode. That may mean that the crystal would distort at 0 K, but in a metal or a magnet it can also be only an error of that calculation. These values are for the structure as given.", "The states at the Fermi level are averaged over about 0.1 eV. The mesh of k-points doesn't resolve so few, so they and the Sommerfeld coefficient are only rough.", "Through its 4 As and 2 N, Ca shares faces with 4 Ca and 4 Mg, edges with 4 Ca, and corners with 14 Ca (Ca–N/As–Ca 116 to 180°) and 8 Mg. Through its 4 As and 2 N, Mg shares faces with 8 Ca, edges with 4 Mg, and corners with 16 Ca and 6 Mg (Mg–N/As–Mg 180°).", "No moments survive from a start with parallel spins.", "It has no gap, as the valence and conduction bands overlap, by at least 0.05 eV.", "Its bands, in r²SCAN, touch or overlap only slightly, and that functional can close a real gap."]}, "run_times": {"relaxation_and_ground_state": ["The learned potential PET-MAD, first guess at the structure, which DFT may not use (5 atoms): 10 s on 4 vCPUs (AMD EPYC).", "r²SCAN single point, 4 runs (5 atoms): from 6 s (96 k-points, spin-polarised) to 6 s (128 k-points, light settings) on 4 vCPUs (AMD EPYC), summing to 24 s.", "r²SCAN relaxation (5 atoms, 384 k-points, 4 steps): 9 s on 4 vCPUs (AMD EPYC).", "r²SCAN single point with band energies, 4 runs (5 atoms, 250 k-points): from 5 s (bands at 19 k-points) to 9 s (bands at 138 k-points) on 4 vCPUs (AMD EPYC), summing to 26 s.", "r²SCAN single point with band energies (5 atoms, 250 k-points, bands at 668 k-points): 9 s on 16 vCPUs (AMD EPYC).", "Together these used 7.0 vCPU-minutes."]}}